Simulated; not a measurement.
{"formula": "BeGeN2", "space_group": "Pna2_1", "property": "electric field gradients and quadrupole couplings", "method": {"name": "r²SCAN", "program": "dft", "known_error": "In our tests on 74 crystals, 83 quadrupole couplings of various elements lay typically 10% from the measured ones, and within 25% four times in five, though small ones can be far off."}, "notes": ["The gradients are for atoms at rest. Vzz is the tensor's principal value of largest size. A coupling is the size of eQVzz/h, for the isotope's tabulated quadrupole moment Q (Stone, IAEA, INDC(NDS)-0833, 2021). A site's number counts its element's sites in the structure's order.", "The remaining notes are on the crystal's structure and ground state.", "The gap in r²SCAN is typically 20 to 30% too narrow, by our tests."], "caution": "Some of these results are doubtful; see the notes after them.", "values": {"sites": {"Be": {"Vzz_1e21_V_per_m2": 0.05, "asymmetry": 0.69, "isotope": "9Be", "quadrupole_coupling_size_MHz": 0.064, "highest_NQR_line_MHz": 0.034}, "Ge": {"Vzz_1e21_V_per_m2": -1.65, "asymmetry": 0.44, "isotope": "73Ge", "quadrupole_coupling_size_MHz": 7.81, "highest_NQR_line_MHz": 1.28}, "N1": {"Vzz_1e21_V_per_m2": -4.25, "asymmetry": 0.7, "Vzz_axis": "at 31° to its shortest bond (to Be)", "isotope": "14N", "quadrupole_coupling_size_MHz": 2.1, "highest_NQR_line_MHz": 1.94}, "N2": {"Vzz_1e21_V_per_m2": -4.24, "asymmetry": 0.81, "Vzz_axis": "at 32° to its shortest bond (to Be)", "isotope": "14N", "quadrupole_coupling_size_MHz": 2.09, "highest_NQR_line_MHz": 1.99}}}, "structure": {"cell": {"a": 5.144, "b": 5.906, "c": 4.837}, "sites": [["Be", "4a", 0.0803, 0.1251, 0], ["Ge", "4a", 0.09, 0.6245, -0.0002], ["N", "4a", 0.0739, 0.1171, 0.366], ["N", "4a", 0.0892, 0.6326, 0.3856]], "relaxed_in": "r²SCAN", "starting_structure": "a calculated one from the Materials Project"}, "ground_state": {"method": "r²SCAN", "program": "dft", "energy_above_hull_meV_per_atom": 0, "magnetic_order": "none"}, "notes_on_the_results": {"notes": ["By Löwdin's projections, N1's p orbital along the axis of Vzz holds 1.56 electrons, and the two across it 1.39 each on average; N2's p orbital along the axis of Vzz holds 1.56 electrons, and the two across it 1.39 each on average. These counts move charge from anions to cations, so they compare only between sites with like neighbours, and to about 0.03 electron. So small an imbalance says little about the gradient.", "Where the asymmetry is near 1, Vzz's sign and axis say little."]}, "run_times": {"this_property": ["r²SCAN single point with electric field gradients (16 atoms, 256 k-points): 23 s on 4 vCPUs (Intel Xeon).", "r²SCAN single point (16 atoms, 256 k-points): 37 s on 4 vCPUs (Intel Xeon).", "Together these used 4.0 vCPU-minutes."]}}